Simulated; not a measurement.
{"formula": "Sc4FeTe", "space_group": "C2/c", "property": "magnetic ground state among collinear orders", "method": {"name": "r²SCAN", "program": "dft", "known_error": "On metals of V to Ni other than oxides and halides in our tests, it told rightly whether a magnet has a net moment or is an antiferromagnet in 82 of 96, made strong magnets' net moments 14% too large on average, and gave moments to 13 of 22 that have no magnetic order. Its competing phases and elements may have used any of our builds. Put on one zero, their energies agreed within 0.13 meV per atom in nine of ten, but about one magnetic run in fifty ended in another state."}, "notes": ["The moments are spins alone, and a site's is that within a sphere whose radius is about 0.4 of its atom's shortest bond.", "A label such as Sc1 counts that element's sites, in the structure's order.", "The values with spin–orbit coupling rest on a further run, with no atom moved and the spins started along c. All the others leave it out.", "Plain r²SCAN's moments in the antiferromagnetic metals that we tested were about right where the measured ones are large, but 1 to 2 μB too high where those are about 2 μB or less. Plain r²SCAN also gives moments, small or large, to many metals that have no magnetic order."], "caution": "Some of these results are doubtful; see the notes after them.", "structure": {"cell": {"a": 8.124, "b": 12.135, "c": 5.671, "beta": 109.23}, "sites": [["Sc", "8f", 0.1027, 0.1714, 0.0557], ["Sc", "8f", 0.2261, 0.4215, 0.3844], ["Fe", "4e", 0, -0.0013, 0.25], ["Te", "4e", 0, 0.6212, 0.25]], "relaxed_in": "r²SCAN", "starting_structure": "a calculated one from the Alexandria database"}, "values": {"magnetic_order": "antiferromagnetic", "kind_of_order_is_decided_in_this_method": true, "net_moment_μB_per_formula_unit": 0.0, "site_moments_μB": {"Sc1": [0.27, -0.27], "Sc2": [0.34, -0.34], "Fe": [1.87, -1.87]}, "with_spin_orbit": {"sizes_of_spin_moments_μB": {"Sc": 0.3, "Fe": 1.85}}, "without_it_on_the_same_k_points": {"sizes_of_spin_moments_μB": {"Sc": 0.31, "Fe": 1.85}}, "list_of_orders": [{"order": "the ground state's order (spins opposed in none of the Fe–Fe pairs at 2.82 Å, all at 7.33 Å and all at 7.35 Å)", "energy_meV_per_magnetic_atom": -5.5}, {"order": "parallel spins on Fe", "energy_meV_per_magnetic_atom": 0}, {"order": "spins opposed in none of the Fe–Fe pairs at 2.82 Å, half at 7.33 Å and half at 7.35 Å", "energy_meV_per_magnetic_atom": 20}, {"order": "spins opposed in half of the Fe–Fe pairs at 2.82 Å, none at 7.33 Å and all at 7.35 Å", "energy_meV_per_magnetic_atom": 83}, {"order": "spins opposed in all of the Fe–Fe pairs at 2.82 Å, all at 7.33 Å and all at 7.35 Å", "energy_meV_per_magnetic_atom": 104}]}, "ground_state": {"method": "r²SCAN", "program": "dft", "energy_above_hull_meV_per_atom": 84}, "notes_on_the_results": {"notes": ["By their coarse meshes of k-points, the list's energies can be several meV off.", "Spins are parallel out to 5.67 Å, and opposed in all of the Fe–Fe pairs at 7.30 Å and in all at 7.36 Å. The spins form alternating (010) layers, 6.1 Å apart. The pairs that Te bridges at over 140° are Sc–Te–Sc at 5.78 Å (149°), all opposed; and Sc–Te–Sc at 6.10 to 6.92 Å (157 to 163°), all parallel.", "This is the lowest state found from 18 collinear starts. The list's distances and energies, per Fe, are from rougher runs with fewer k-points, on the structure relaxed from parallel spins. With the two compared states relaxed and with the full k-points, this state lies 11.1 meV per Fe below the state whose large Fe spins are parallel. The list leaves out further states, from +85 up."]}}